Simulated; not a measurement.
{"formula": "MgV2O4", "space_group": "C2/c", "property": "orbital make-up of the electronic states", "method": {"name": "r²SCAN+U (U = 1 eV on V), with Löwdin's projections of the states", "program": "our DFT code", "known_error": "In our tests on eleven compounds of Cr to Ni, VASP's U, which acts on other orbitals than our DFT code's, gave the d states 1 to 9 points more of the valence edge, in one made the lowest empty state another band's, and moved the d states' centre up by up to 0.4 eV and the anion's p down by up to 0.6 in the five where those were compared, while another choice of orbitals often changes a share by 10 to 60% of itself."}, "notes": ["Our DFT code projects the states on free atoms' orbitals, made orthogonal by Löwdin's method, and our own script averages over energy, so counts and shares are approximate.", "A shell's centre is the mean energy of the middle 80% of its filled states, over all its element's atoms, and its marks are the means around their 10% and 90% points. Its count includes its share of the bonds, so a formally empty shell has one too.", "What a shell has below the lowest energy that is counted, as in the 2s bands of N, O and F, is left out, so its count can be short.", "Energies are from the valence-band top, and states are counted down to −12 eV. A shell may have gaps between its marks, so its centre is a mean and needn't be a level. Weight in a distant band can pull a mark far out, and the centre too.", "The U lowers the filled states of the shell that it acts on and raises the empty ones, so these figures depend on its size.", "The shares of the highest filled and the lowest empty state are means over any states that are degenerate with them. Those within 0.3 eV can differ, since a flatter band nearby can outweigh that state.", "The rest of the states lies in shells that aren't named, such as most elements' outer s, or in no orbital, as between the atoms. Most metals' empty p shells aren't projected on, so their neighbours' counts and shares take in part of that weight.", "The remaining notes are on the crystal's structure and ground state.", "In our tests on oxides, the gap in r²SCAN with a U missed measured ones by 0.5 eV on average, and was about as often too wide as too narrow.", "r²SCAN+U can choose the wrong magnetic order, or give one to a crystal that really has none.", "With a U, an order of the d orbitals can distort a crystal far more than it really does."], "caution": "The crystal's structure or ground state is in some doubt; see the notes after the results.", "structure": {"cell": {"a": 8.364, "b": 8.391, "c": 5.933, "beta": 134.43}, "sites": [["Mg", "4c", 0.25, 0.25, 0], ["V", "4a", 0, 0, 0], ["V", "4e", 0, 0.3701, 0.25], ["O", "8f", 0.0021, 0.2375, 0.5124], ["O", "8f", 0.2363, 0.0027, 0.9899]], "relaxed_in": "r²SCAN+U (U = 1 eV on V)", "starting_structure": "a calculated one from the Alexandria database"}, "values": {"filled_shells": {"V 3d": {"electrons_per_atom": 3.1, "centre_eV": -2.6, "lower_mark_eV": -6.0, "upper_mark_eV": -0.3}, "O 2p": {"electrons_per_atom": 5.2, "centre_eV": -4.58, "lower_mark_eV": -6.2, "upper_mark_eV": -3.0}}, "shares_within_0.3_eV_of_the_valence_band_top_percent": {"V 3d": 74, "O 2p": 24, "the rest": 2}, "shares_within_0.3_eV_of_the_conduction_band_bottom_percent": {"V 3d": 86, "O 2p": 11, "the rest": 2}, "shares_of_the_highest_filled_state_percent": {"V 3d": 72, "O 2p": 25, "the rest": 3}, "shares_of_the_lowest_empty_state_percent": {"V 3d": 88, "O 2p": 9, "the rest": 2}}, "ground_state": {"method": "r²SCAN+U", "program": "our DFT code", "energy_above_hull_meV_per_atom": 64, "magnetic_order": "antiferromagnetic"}, "notes_on_the_results": {"notes": ["The remaining notes are on the crystal's structure and ground state.", "The crystal's structure is within 0.1 Å of space group Imma.", "The crystal's relaxation began in space group Imma with 14 atoms in the primitive cell, and didn't keep that symmetry.", "The crystal lies 64 meV per atom above another structure of this formula, one from the Materials Project in space group I4_1/a.", "The electrons with a U may settle in several states, and this is the lowest that a search found in this cell."]}, "run_times": {"this_property": ["Our DFT code, r²SCAN+U single point with density of states (28 atoms, 75 k-points, 726-point k-mesh for the density of states, spin-polarised): 3.6 min on 16 vCPUs (AMD EPYC)."]}}